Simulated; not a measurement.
{"formula": "K3FeTe2O9", "space_group": "P-3m1", "property": "altermagnetism and spin splitting", "method": {"name": "r²SCAN+U (U = 2.5 eV on Fe)", "program": "dft", "known_error": "Its classing of a given order agreed with a second analysis for all 137 antiferromagnets in our tests, so it is as sure as the calculated order and structure."}, "notes": ["These values belong to the calculated collinear order, which may well not be the real one, and another order would have others.", "The values leave out spin–orbit coupling.", "The remaining notes are on the crystal's structure and ground state.", "A non-collinear magnetic order, of which none was calculated, may be lower.", "r²SCAN+U can choose the wrong magnetic order, or give one to a crystal that really has none."], "caution": "The crystal's structure or ground state is in some doubt; see the notes after the results.", "structure": {"cell": {"a": 5.57, "c": 6.836}, "sites": [["K", "1a", 0, 0, 0], ["K", "2d", "1/3", "2/3", 0.3379], ["Fe", "1b", 0, 0, 0.5], ["Te", "2d", "1/3", "2/3", 0.8242], ["O", "3e", 0.5, 0, 0], ["O", "6i", 0.1698, 0.8302, 0.6744]], "relaxed_in": "r²SCAN+U (U = 2.5 eV on Fe)", "starting_structure": "a calculated one from the Alexandria database"}, "values": {"is_altermagnet": false, "largest_spin_moment_within_a_sphere_μB": 4.02}, "ground_state": {"method": "r²SCAN+U", "program": "dft", "energy_above_hull_meV_per_atom": 71, "magnetic_order": "antiferromagnetic"}, "notes_on_the_results": {"notes": ["In the calculated order, spins are opposed in 2/3 of the Fe–Fe pairs at 5.57 Å and in all at 6.84 Å. The real crystal's pattern can be another.", "It isn't an altermagnet, since a translation takes one spin's atoms to the other's, which makes the two spins' bands the same at every k-point. None of the orders that were searched is one.", "The remaining notes are on the crystal's structure and ground state.", "The crystal comes out as a metal with its U, which suits insulators: a U favours moments, and an order of charges or orbitals that would open a gap can be missed."]}}